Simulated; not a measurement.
{"formula": "Y4CuS3", "space_group": "Cmmm", "property": "plasma frequency and Fermi velocity", "method": {"name": "r²SCAN", "program": "The DFT code and BoltzTraP2 26.3.1", "known_error": "In our tests on 28 metals, its plasma frequencies missed the measured ones by 13% in the median and were mostly too high, most of all in the magnets Fe and FeSn, at 1.7 and 2.6 times the measured."}, "notes": ["BoltzTraP2 interpolated the bands from 1343 irreducible k-points. The sums over the Fermi surface are at 300 K, without spin–orbit coupling. The plasma frequency is Drude's, unscreened. All electrons are taken to have one mean free path λ, which isn't calculated. Correlations that make electrons heavier are left out."], "values": {"plasma_frequency_eV": 3.1, "rms_fermi_velocity_1e5_m_per_s": 3.46, "resistivity_times_mean_free_path_1e-16_ohm_m2": 20.1, "lowest_plasma_frequency_eV": 2.87, "highest_plasma_frequency_eV": 3.42, "resistivity_times_mean_free_path_along_best_axis_1e-16_ohm_m2": 17.5, "resistivity_times_mean_free_path_along_worst_axis_1e-16_ohm_m2": 21.8}, "structure": {"cell": {"a": 7.981, "b": 11.202, "c": 3.881}, "sites": [["Y", "4g", 0.2535, 0, 0], ["Y", "4j", 0, 0.2513, 0.5], ["Cu", "2c", 0.5, 0, 0.5], ["S", "2d", 0, 0, 0.5], ["S", "4e", 0.25, 0.25, 0]], "relaxed_in": "r²SCAN", "starting_structure": "a calculated one from the Alexandria database"}, "ground_state": {"method": "r²SCAN", "program": "dft", "energy_above_hull_meV_per_atom": 35, "magnetic_order": "none"}, "notes_on_the_results": {"notes": ["The plasma frequency is 3.42 eV along a, 3.00 along c and 2.87 along b, with a root mean square of 3.10. On their own k-mesh, these sums have 0.67 states per eV and atom at the Fermi level.", "The resistivity times λ is 17.5 × 10⁻¹⁶ Ω m² along a, 21.6 along c and 21.8 along b, with a harmonic mean of 20.1."]}, "run_times": {"this_property": ["r²SCAN single point with band energies (8 atoms, 250 k-points, bands at 80 k-points): 15 s on 4 vCPUs (AMD EPYC).", "r²SCAN single point with band energies, 6 runs (8 atoms, 250 k-points): from 8 s (bands at 198 k-points) to 21 s (bands at 1,343 k-points) on 16 vCPUs (AMD EPYC), summing to 76 s.", "BoltzTraP2, band interpolation and Boltzmann transport, 4 runs (8 atoms, 5 bands): from 4 s (80 irreducible k-points) to 15 s (1,343 irreducible k-points) on 4 vCPUs (AMD EPYC), summing to 29 s.", "Together these used 23 vCPU-minutes."]}}